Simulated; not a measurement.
{"formula": "CsK2Ca2Cl7", "space_group": "I4/mmm", "property": "Bader charges", "method": {"name": "r²SCAN+rVV10, with Bader's analysis of the density", "program": "our DFT code", "known_error": "In our tests on over 100 crystals, our DFT code's and VASP's mean charges of an element differed by 0.01 e in the median, and by about 0.3 e at most, in perchlorates, where our DFT code's match a calculation with all the electrons."}, "notes": ["A Bader charge is not an oxidation state: in a salt it's usually smaller, and in an alloy it also counts how the atoms share the space.", "Our own script averages the atoms' charges, and gives any maximum of the density on a bond between two like atoms of a non-metal or metalloid to those atoms.", "The remaining notes are on the crystal's structure and ground state.", "The gap of a halide in r²SCAN+rVV10 is typically 25 to 35% too narrow, by our tests."], "values": {"mean_charges_e": {"Cs": 0.88, "K": 0.89, "Ca": 1.58, "Cl": -0.83}, "mean_basin_volumes_Å3": {"Cs": 38.4, "K": 23.9, "Ca": 12.4, "Cl": 35.8}}, "structure": {"cell": {"a": 5.323, "c": 26.316}, "sites": [["Cs", "2a", 0, 0, 0], ["K", "4e", 0, 0, 0.1817], ["Ca", "4e", 0, 0, 0.3964], ["Cl", "2b", 0, 0, 0.5], ["Cl", "4e", 0, 0, 0.296], ["Cl", "8g", 0, 0.5, 0.101]], "relaxed_in": "r²SCAN+rVV10", "starting_structure": "a calculated one, made by putting other elements into a structure from the Materials Project or the Crystallography Open Database and relaxing it with the learned potential PET-OMat"}, "ground_state": {"method": "r²SCAN+rVV10", "program": "our DFT code", "energy_above_hull_meV_per_atom": 34, "magnetic_order": "none"}, "notes_on_the_results": {"notes": ["The basins leave out 3% of the cell, where the density is under 0.001 electrons per bohr³."]}, "run_times": {"this_property": ["Our DFT code, r²SCAN+rVV10 single point with Bader charges (12 atoms, 100 k-points): 28 s on 4 vCPUs (Intel Xeon)."]}}